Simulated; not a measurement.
{"formula": "LuFeO3", "space_group": "Pnma", "property": "the paramagnet's gap, local moments and mass enhancement, from its d electrons' repulsion", "method": {"name": "DFT+DMFT, starting from the crystal as relaxed in r²SCAN+U (U = 2.5 eV on Fe)", "program": "w2dynamics 1.1.5; Quantum ESPRESSO 7.5; TRIQS 4.0.2", "settings": {"double_counting": "following", "kelvin": 600, "anion_u": true}, "run_in": "PBEsol+DMFT at 600 K", "by_quantity": ["band gap: PBEsol+DMFT at 600 K, paramagnetic"], "in_general": "Dynamical mean-field theory solves open d shells' density–density repulsion by quantum Monte Carlo, without magnetic order, spin–orbit coupling or correlations between atoms. It starts from DFT, with a fixed U lowering anions' p levels. U is from linear response (±0.5 eV), and J 70% of the atom's. Gaps are mostly within 1 eV of measurement (Fe₂O₃'s is nearly doubled), γ within about threefold. Some Mott insulators stay metallic. Its bands are r²SCAN's, or PBEsol's if that loop fails, lets a d count run away or loses a high spin. In our tests its gaps on r²SCAN's and PBEsol's bands differed by up to about 0.8 eV, either way. On r²SCAN's its γ was lower in 9 of 10 metals, typically by 15%, and so further below measurement in 8. On r²SCAN's bands over a third of the high-spin oxides of Mn, Fe and Co didn't settle, and so got no values. On PBEsol's, the fluoride MnF₂'s gap is 2 to 4 eV too narrow. Quantum ESPRESSO gives the bands and U. TRIQS gives the orbitals and lattice sums, and w2dynamics the Monte Carlo, which TRIQS repeats. Our own scripts run the loop, fit the self-energy, and derive gaps, masses and γ.", "caveats": ["A broad band may give none, though it holds many states. The gap is found from a self-energy that is continued from imaginary frequencies, so gaps that differ by under about 0.4 eV may differ only by noise.", "Hund's coupling, the double counting and the use of a U on anions were chosen here to suit measured gaps, masses and heat capacities, perhaps including this crystal's."]}, "values": {"paramagnet's_state_by_DMFT_(insulator_semimetal_bad_metal_damped_metal_or_Fermi_liquid)": "insulator", "paramagnet's_gap_by_DMFT_in_eV": 3.3, "magnetic_ions'_share_of_the_states_at_the_poorer_edge_of_the_gap_by_DMFT_taken_as_0_if_there_is_no_gap_or_a_wide_band_sets_it_in_%": 41, "mass_enhancement_by_DMFT": null, "electronic_heat_capacity_coefficient_γ_by_DMFT_per_formula_unit_in_mJ/(mol_K²)": null, "paramagnet's_largest_lasting_local_moment_along_one_axis_by_DMFT_in_μB": 4.7, "largest_instantaneous_local_moment_along_one_axis_by_DMFT_in_μB": 4.69}, "structure": {"cell": {"a": 5.553, "b": 7.588, "c": 5.204}, "sites": [["Lu", "4c", 0.0717, 0.25, 0.478], ["Fe", "4a", 0, 0, 0], ["O", "4c", 0.4519, 0.25, 0.6244], ["O", "8d", 0.1933, 0.5633, 0.6896]], "relaxed_in": "r²SCAN+U (U = 2.5 eV on Fe)", "starting_structure": "a measured one from the Crystallography Open Database"}, "notes_on_the_results": {"notes": ["The paramagnet is an insulator, with a gap of 3.3 eV, where the bands have none. In their nearest 0.5 eV, the main bodies of states are 41% Fe d on the filled side and 93% Fe d on the empty one.", "Fe's d shell holds 5.31 electrons with its share of the bonds (6.16 in the bands), and that number fluctuates by ±0.52. Electrons in each orbital, lowest level first: t₂g 1.03; t₂g 1.03; t₂g 1.03; eg 1.11; eg 1.11.", "Fe's moment is 4.69 μB at any instant, as a root mean square along one axis, and 4.66 μB of that lasts rather than being screened. Its d states peak at about −4.3, −2.3, +2.0 and +2.6 eV from the middle of the gap. Peaks that lie over 1 eV away are rough, and may merge. A broad band may give none, though it holds many states. The gap is found from a self-energy that is continued from imaginary frequencies, so gaps that differ by under about 0.4 eV may differ only by noise."]}, "run_times": {"this_calculation": ["Quantum ESPRESSO, DFPT@PBEsol linear-response Hubbard U with its ground state (20 atoms, 1 perturbed atom, coarse k- and q-meshes): 25 min on 16 vCPUs (AMD EPYC)."]}}